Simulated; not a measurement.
{"formula": "Y4InTe2", "space_group": "Cmcm", "property": "orbital make-up of the electronic states", "method": {"name": "r²SCAN+rVV10, with Löwdin's projections of the states", "program": "our DFT code", "known_error": "In our tests on 61 crystals, our DFT code and VASP agreed within 0.05 eV on a centre and 1 point on a share nine times in ten, but another choice of orbitals often changes a share by 10 to 60% of itself, and typically moves a centre by 0.1 eV, or by 0.3 for an early metal's d and 0.7 for a metal's p."}, "notes": ["Our DFT code projects the states on free atoms' orbitals, made orthogonal by Löwdin's method, and our own script averages over energy, so counts and shares are approximate.", "A shell's centre is the mean energy of the middle 80% of its filled states, over all its element's atoms, and its marks are the means around their 10% and 90% points. Its count includes its share of the bonds, so a formally empty shell has one too.", "Energies are from the Fermi level, and states are counted down to −17 eV. A shell may have gaps between its marks, so its centre is a mean and needn't be a level. Weight in a distant band can pull a mark far out, and the centre too.", "Densities of states are of both spins, and are converged to about 5%, except beside narrow peaks and in dips. Those at the Fermi level are averaged over about 0.1 eV, so beside a steep edge they take in its tail.", "The rest of the states lies in shells that aren't named, such as most elements' outer s, or in no orbital, as between the atoms. Most metals' empty p shells aren't projected on, so their neighbours' counts and shares take in part of that weight.", "The d shell of Y is wide enough to take in part of the neighbours' states, so its weight in the filled states and at the Fermi level can be too high.", "These states are calculated without spin–orbit coupling, which would split In 5p and Te 5p."], "values": {"filled_shells": {"Y 4d": {"electrons_per_atom": 2.1, "centre_eV": -2.21, "lower_mark_eV": -7.0, "upper_mark_eV": -0.2}, "In 5s": {"electrons_per_atom": 1.3, "centre_eV": -5.55, "lower_mark_eV": -6.3, "upper_mark_eV": -4.3}, "In 5p": {"electrons_per_atom": 2.7, "centre_eV": -1.48, "lower_mark_eV": -3.0, "upper_mark_eV": -0.7}, "Te 5s": {"electrons_per_atom": 1.6, "centre_eV": -12.75, "lower_mark_eV": -13.1, "upper_mark_eV": -12.3}, "Te 5p": {"electrons_per_atom": 4.4, "centre_eV": -4.45, "lower_mark_eV": -5.5, "upper_mark_eV": -3.4}}, "states_at_the_fermi_level_per_eV_per_atom": 0.61, "mean_states_per_eV_per_atom_in_ranges_from_the_fermi_level": {"−1.5 to 0 eV": 0.66, "−0.3 to 0 eV": 0.6, "0 to 0.3 eV": 0.87, "0 to 1.5 eV": 0.75}, "shares_at_the_fermi_level_percent": {"Y 4d": 84, "In 5p": 5, "Te 5p": 3, "the rest": 8}, "states_at_the_fermi_level_per_eV_per_atom_of_its_element": {"Y 4d": 0.9, "In 5s": 0.008, "In 5p": 0.21, "Te 5s": 0.006, "Te 5p": 0.053}}, "structure": {"cell": {"a": 4.208, "b": 13.95, "c": 14.482}, "sites": [["Y", "4a", 0, 0, 0], ["Y", "4c", 0, 0.439, 0.25], ["Y", "8f", 0, 0.2793, 0.6321], ["In", "4c", 0, 0.101, 0.25], ["Te", "8f", 0, 0.359, 0.0595]], "relaxed_in": "r²SCAN+rVV10", "starting_structure": "a calculated one from the Alexandria database"}, "ground_state": {"method": "r²SCAN+rVV10", "program": "our DFT code", "energy_above_hull_meV_per_atom": 109, "magnetic_order": "none"}, "notes_on_the_results": {"notes": ["Within 1.5 eV of the Fermi level the density of states, per eV and atom and averaged over about 0.1 eV, is highest (1.29) at −1.40 eV. It stays above half of that from −1.58 to −1.18 eV, which reaches beyond those 1.5 eV. Within 1.5 eV of the Fermi level it is lowest (0.21) at −1.00 eV."]}, "run_times": {"this_property": ["Our DFT code, r²SCAN+rVV10 single point with density of states (14 atoms, 243 k-points, 1,280-point k-mesh for the density of states): 2.0 min on 16 vCPUs (Intel Xeon)."]}}